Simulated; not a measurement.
{"formula": "Sr3AgO4", "space_group": "P4/mmm", "property": "magnetic ground state among collinear orders", "method": {"name": "r²SCAN", "program": "our DFT code", "known_error": "On oxides and halides that come out as metals without a U in our tests, it told rightly whether a magnet has a net moment or is an antiferromagnet in 25 of 44, and gave moments to 32 of 38 that have no magnetic order. Its competing phases and elements may have used any of our builds. Put on one zero, their energies agreed within 0.13 meV per atom in nine of ten, but about one magnetic run in fifty ended in another state."}, "notes": ["The moments are spins alone, and a site's is that within a sphere whose radius is about 0.4 of its atom's shortest bond.", "A label such as O1 counts that element's sites, in the structure's order.", "Without a U, r²SCAN can turn an insulating oxide or halide with moments into a metal.", "r²SCAN can give a metal moments that are too large, or that the real one lacks, and can choose the wrong order."], "caution": "Some of these results are doubtful; see the notes after them.", "values": {"magnetic_order": "antiferromagnetic", "kind_of_order_is_decided_in_this_method": false, "net_moment_μB_per_formula_unit": 0.0, "site_moments_μB": {"Ag": [0.32, -0.32], "O1": [0.43, -0.43], "O3": [0.15, -0.15]}, "list_of_orders": [{"order": "the ground state's order (spins opposed in none of the Ag–Ag pairs at 3.60 Å, none at 5.10 Å and all at 9.93 Å)", "energy_meV_per_magnetic_atom": -3.6}, {"order": "spins opposed in none of the Ag–Ag pairs at 3.60 Å, none at 5.10 Å and half at 9.93 Å", "energy_meV_per_magnetic_atom": -1.1}, {"order": "parallel spins", "energy_meV_per_magnetic_atom": 0}, {"order": "spins opposed in 1/4 of the Ag–Ag pairs at 3.60 Å, half at 5.10 Å and none at 9.93 Å", "energy_meV_per_magnetic_atom": 29}, {"order": "spins opposed in half of the Ag–Ag pairs at 3.60 Å, all at 5.10 Å and none at 9.93 Å (0.2 μB on Ag)", "energy_meV_per_magnetic_atom": 80}]}, "structure": {"cell": {"a": 3.603, "c": 9.933}, "sites": [["Ag", "1a", 0, 0, 0], ["Sr", "1b", 0, 0, 0.5], ["Sr", "2h", 0.5, 0.5, 0.2355], ["O", "1c", 0.5, 0.5, 0], ["O", "1d", 0.5, 0.5, 0.5], ["O", "2g", 0, 0, 0.238]], "relaxed_in": "r²SCAN", "starting_structure": "a calculated one from the Alexandria database"}, "ground_state": {"method": "r²SCAN", "program": "our DFT code", "energy_above_hull_meV_per_atom": 98}, "repeats": [{"of": "relaxation and ground state", "report": ["VASP relaxed Sr₃AgO₄ again in r²SCAN, from our DFT code's structure but with its own starting spins, with VASP's own PAW files and energies of the elements. Our DFT code's values are in brackets.", "It has space group P4/mmm, with a = 3.600 Å (3.603 Å), c = 9.944 Å (9.933 Å), and no atom shifted by more than 0.004 Å within the cell.", "Formation energy: −2.239 eV per atom (−2.229).", "Volume: 16.11 Å³ per atom (16.12).", "Gap: 0.00 eV (0.00).", "Net moment: 0.00 μB per formula unit (0.00).", "Largest site moment: 0.43 μB (0.43).", "Magnetism: undecided, since the lowest states are too close to rank with confidence. One has a net moment of 1.0 μB per formula unit, and the results here are for another, which is antiferromagnetic, with no net moment. Spins are parallel out to 8.05 Å, and opposed in all of the Ag–Ag pairs at 9.94 Å and in none at 10.18 Å. The spins form alternating (001) layers, 9.9 Å apart. The pairs that O bridges at over 140° are Ag–O–Ag at 5.09 Å (180°), all parallel. The moments within atomic spheres, whose radii are about 0.4 of each atom's shortest bond and so grow with it, are Ag ±0.32, O1 ±0.43, O3 ±0.15 μB.", "This is the lowest state found from nine collinear starts. On the structure relaxed from parallel spins, rougher runs with fewer k-points give the states these energies in meV per Ag, by the share of Ag–Ag pairs that are opposed: this order (none at 3.60 Å, none at 5.09 Å and all at 9.94 Å), −3.3; none at 3.60 Å, none at 5.09 Å and half at 9.94 Å, −1.9; parallel, 0; all at 3.60 Å, none at 5.09 Å and all at 9.94 Å, +34; half at 3.60 Å, all at 5.09 Å and all at 9.94 Å (0.2 μB on Ag), +92. With the full k-points, and relaxed only where that promised a gain, this state lies 4.9 meV per Ag below parallel spins. Relaxing this order promised next to no gain, so its structure is the one to which the parallel start relaxed. The list leaves out further states, from +37 up.", "The Ag ions lie on a symmetry axis with their d level partly filled, and no run started from a Jahn–Teller distortion that alternates from ion to ion. So r²SCAN could have missed a gap that needs such a distortion, or an order of the orbitals or charges."], "run_times": {"this_calculation": ["VASP, r²SCAN single point, 12 runs: from 56 s (8 atoms, 144 k-points, light settings) to 8.9 min (16 atoms, 72 k-points, spin-polarised, light settings) on 4 vCPUs, summing to 53 min.", "VASP, r²SCAN single point, 3 runs (spin-polarised): from 8.8 min (16 atoms, 196 k-points) to 14 min (32 atoms, 72 k-points, light settings) on 16 vCPUs (AMD EPYC), summing to 31 min.", "The learned potential PET-OMat, finite-difference Hessian to precondition DFT's relaxation, 2 runs (8 atoms): 12 to 13 s each on 4 vCPUs (AMD EPYC).", "VASP, r²SCAN relaxation, 2 runs (8 atoms, spin-polarised, 2 steps): 2.7 min (144 k-points) and 4.6 min (384 k-points) on 16 vCPUs.", "VASP, r²SCAN single point with band energies (16 atoms, 196 k-points, bands at 75 k-points, spin-polarised): 10 min on 16 vCPUs (AMD EPYC).", "Together these used 17 vCPU-hours."]}}], "notes_on_the_results": {"notes": ["By their coarse meshes of k-points, the list's energies can be several meV off.", "The magnetic order is undecided, since the lowest states are too close to rank with confidence. One of them has a net moment of 1.0 μB per formula unit, and the values are for another. Spins are parallel out to 8.06 Å, and opposed in all of the Ag–Ag pairs at 9.93 Å and in none at 10.19 Å. The spins form alternating (001) layers, 9.9 Å apart. The pairs that O bridges at over 140° are Ag–O–Ag at 5.10 Å (180°), all parallel.", "This is the lowest state found from nine collinear starts. The list's distances and energies, per Ag, are from rougher runs with fewer k-points, on the structure relaxed from parallel spins. With the full k-points, and relaxed only where that promised a gain, this state lies 3.2 meV per Ag below parallel spins. Relaxing this order promised next to no gain, so its structure is the one to which the parallel start relaxed. The list leaves out further states, from +40 up.", "Its largest moments lie on anions, and r²SCAN could have missed a gap that needs a distortion, or an order of the orbitals or charges."]}}